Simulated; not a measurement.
{"formula": "ZnSe", "space_group": "P6_3mc", "property": "spin–orbit splittings at the band edges", "method": {"name": "r²SCAN with spin–orbit coupling", "program": "dft", "known_error": "In our tests on 11 semiconductors with no atom heavier than tellurium, r²SCAN's split-off energies were typically 5% under the measured ones (in Carrier and Wei, arXiv:cond-mat/0403409), while its gaps are usually too narrow, and its spin splittings have had only one test against measurement (Sakano et al., arXiv:1205.3005)."}, "notes": ["The bands, and so the gap, were made self-consistent with spin–orbit coupling, with no atom moved.", "The remaining notes are on the crystal's structure and ground state.", "A crystal with this formula and space group has been made, but this one began from another, predicted structure, and needn't have the same arrangement of atoms.", "The gap in r²SCAN is typically 20 to 30% too narrow, by our tests."], "caution": "Some of these results are doubtful; see the notes after them.", "structure": {"cell": {"a": 4.005, "c": 26.191}, "sites": [["Zn", "2a", 0, 0, 0], ["Zn", "2b", "1/3", "2/3", 0.1249], ["Zn", "2b", "1/3", "2/3", 0.3752], ["Zn", "2b", "1/3", "2/3", 0.75], ["Se", "2a", 0, 0, 0.0937], ["Se", "2b", "1/3", "2/3", 0.2185], ["Se", "2b", "1/3", "2/3", 0.4688], ["Se", "2b", "1/3", "2/3", 0.8439]], "relaxed_in": "r²SCAN", "starting_structure": "a guess, made by putting other elements into another crystal's structure, and relaxing or resizing it with learned potentials"}, "values": {"r²SCAN_gap_without_the_coupling_eV": 1.88, "r²SCAN_gap_with_the_coupling_eV": 1.76, "valence_top_at": "Γ", "conduction_bottom_at": "Γ", "valence_spin_splitting_meV": 0, "valence_spin_splitting_coefficient_α_eV_Å": "under 0.05", "conduction_spin_splitting_meV": 0, "conduction_spin_splitting_coefficient_α_eV_Å": "under 0.05"}, "measured": ["Measured on ZnSe (zincblende, F-43m): band gap 2.7 eV (298 K).", "Measured on ZnSe (F-43m): band gap 2.6 eV (0 K).", "Measured on ZnSe (cubic, F-43m): band gap 2.67 eV (300 K)."], "ground_state": {"method": "r²SCAN", "program": "dft", "energy_above_hull_meV_per_atom": 0, "magnetic_order": "none"}, "notes_on_the_results": {"notes": ["Without the coupling, the valence edge at Γ has three levels within 22 meV. With it, the second pair of levels there lies 14 meV lower than the first, and the third 148 meV lower. The closest fit to one threefold level has a split-off energy of 140 meV. That doesn't count as a value, since without the coupling another level lies only 124 meV beyond them, and may be among those pairs.", "Without the coupling, the conduction edge isn't a threefold level that lies clear of the other bands, so it gets no split-off energy.", "Spins at the valence edge: the band's two branches lie within 1 meV of each other. Near Γ they have no splitting that is linear in k, or one with a coefficient under 0.05 eV Å.", "Spins at the conduction edge: the band's two branches lie within 1 meV of each other. Near Γ they have no splitting that is linear in k, or one with a coefficient under 0.05 eV Å. The fit gives about 0.009, which is too small to be resolved here."]}, "run_times": {"this_property": ["r²SCAN+SOC single point with band energies (16 atoms, 36 k-points, with a search for the band edges over many further k-points): 50 s on 16 vCPUs (AMD EPYC)."]}}